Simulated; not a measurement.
{"formula": "Ba2InSbO6", "space_group": "Fm-3m", "property": "shifts of the vibrations at Γ with pressure", "method": {"name": "harmonic modes at Γ, from force constants by perturbation theory in r²SCAN, in cells with 2% less and more volume, with the shape and atoms relaxed", "program": "The DFT code, with our own scripts for the modes and their slopes", "known_error": "In our tests on 14 insulators without moments, half of 62 measured slopes, all under 10 cm⁻¹ per GPa, were met within 0.4, and nine in ten within 1.1."}, "notes": ["A Grüneisen parameter is −d ln ν/d ln V, and a slope is that times the frequency over the bulk modulus, both at zero pressure and 0 K.", "In our tests, two codes' Grüneisen parameters differed by up to 0.15 for lines above 170 cm⁻¹, and mostly by up to 0.4 for those from 90 to 150, and none under 90 was compared. For a line near 90 cm⁻¹ that pressure softens fast, they were −5.9 and −4.4.", "Polar modes are taken at their transverse frequencies.", "The values leave out spin–orbit coupling.", "The remaining notes are on the crystal's structure and ground state.", "The gap of an oxide of Zn, Cd, In or tetravalent Sn in r²SCAN is often half the real one."], "structure": {"cell": {"a": 8.291}, "sites": [["Ba", "8c", 0.25, 0.25, 0.25], ["In", "4a", 0, 0, 0], ["Sb", "4b", 0.5, 0.5, 0.5], ["O", "24e", 0.26, 0, 0]], "relaxed_in": "r²SCAN", "starting_structure": "a calculated one from the Materials Cloud three-dimensional crystals database, as copied in the data set Massive Atomic Diversity"}, "values": {"highest_mode_slope_cm-1_per_GPa": 8.1, "highest_mode_gruneisen_parameter": 1.61, "least_gruneisen_parameter_of_modes_from_50_cm-1": 0.81, "modes": [{"frequency_cm-1": 59, "symmetry": "T1g", "allowed_in": "neither Raman nor infrared", "gruneisen_parameter": 2.5, "slope_cm-1_per_GPa": 1.0, "kinetic_energy_and_motion": "O 100%"}, {"frequency_cm-1": 114, "symmetry": "T2g", "allowed_in": "Raman", "gruneisen_parameter": 2.3, "slope_cm-1_per_GPa": 1.8, "kinetic_energy_and_motion": "Ba 100%"}, {"frequency_cm-1": 127, "symmetry": "T1u", "allowed_in": "infrared", "gruneisen_parameter": 2.7, "slope_cm-1_per_GPa": 2.3, "kinetic_energy_and_motion": "Ba 55%, O 16%, Sb 16%"}, {"frequency_cm-1": 211, "symmetry": "T1u", "allowed_in": "infrared", "gruneisen_parameter": 1.78, "slope_cm-1_per_GPa": 2.5, "kinetic_energy_and_motion": "In 59%, O 37%"}, {"frequency_cm-1": 232, "symmetry": "T2u", "allowed_in": "neither Raman nor infrared", "gruneisen_parameter": 0.95, "slope_cm-1_per_GPa": 1.5, "kinetic_energy_and_motion": "O 100%"}, {"frequency_cm-1": 307, "symmetry": "T1u", "allowed_in": "infrared", "gruneisen_parameter": 0.82, "slope_cm-1_per_GPa": 1.7, "kinetic_energy_and_motion": "Sb 54%, O 38%"}, {"frequency_cm-1": 352, "symmetry": "T2g", "allowed_in": "Raman", "gruneisen_parameter": 0.81, "slope_cm-1_per_GPa": 1.9, "kinetic_energy_and_motion": "O 100%"}, {"frequency_cm-1": 493, "symmetry": "Eg", "allowed_in": "Raman", "gruneisen_parameter": 3.03, "slope_cm-1_per_GPa": 10.0, "kinetic_energy_and_motion": "O 100%; stretches Sb–O"}, {"frequency_cm-1": 624, "symmetry": "T1u", "allowed_in": "infrared", "gruneisen_parameter": 2.19, "slope_cm-1_per_GPa": 9.1, "kinetic_energy_and_motion": "O 93%; stretches Sb–O"}, {"frequency_cm-1": 750, "symmetry": "A1g", "allowed_in": "Raman", "gruneisen_parameter": 1.61, "slope_cm-1_per_GPa": 8.1, "kinetic_energy_and_motion": "O 100%; stretches Sb–O"}], "bulk_modulus_GPa": 149}, "ground_state": {"method": "r²SCAN", "program": "dft", "energy_above_hull_meV_per_atom": 0, "magnetic_order": "none"}, "notes_on_the_results": {"notes": ["A separate calculation of its harmonic spectrum, by frozen waves, found no imaginary mode at its own wavevectors."]}, "run_times": {"this_property": ["r²SCAN relaxation in a fixed cell, 3 runs (10 atoms, 7×7×7 k-mesh): from 6 s (2 steps) to 16 s (3 steps) on 4 vCPUs, summing to 33 s.", "r²SCAN DFPT Γ-point phonons with their ground state, 3 runs (10 atoms, 5×5×5 k-mesh): 21 to 43 s each on 4 vCPUs, summing to 97 s.", "Together these used 8.7 vCPU-minutes."]}}